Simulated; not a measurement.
{"formula": "Na2Al2Si3O10·3H2O", "space_group": "Cc", "property": "electric field gradients and quadrupole couplings", "method": {"name": "r²SCAN", "program": "dft", "known_error": "In our tests on 74 crystals, 83 quadrupole couplings of various elements lay typically 10% from the measured ones, and within 25% four times in five, though small ones can be far off."}, "notes": ["The gradients are for atoms at rest. Vzz is the tensor's principal value of largest size. A coupling is the size of eQVzz/h, for the isotope's tabulated quadrupole moment Q (Stone, IAEA, INDC(NDS)-0833, 2021). A site's number counts its element's sites in the structure's order.", "Our tests had no ²H. Where water or a CH₃, NH₃ or NH₄ group turns, a measured coupling is an average, and can be far smaller.", "The remaining notes are on the crystal's structure and ground state.", "The gap in r²SCAN is typically 20 to 30% too narrow, by our tests."], "caution": "Some of these results are doubtful; see the notes after them.", "structure": {"cell": {"a": 6.478, "b": 19.244, "c": 9.928, "beta": 111.26}, "sites": [["Na", "4a", 0, 0.1211, 0], ["Na", "4a", 0.176, 0.3289, 0.6725], ["Al", "4a", 0.1821, 0.2155, 0.432], ["Al", "4a", 0.2784, 0.0411, 0.6108], ["H", "4a", 0.1068, 0.459, 0.5221], ["H", "4a", 0.3129, 0.4719, 0.6573], ["H", "4a", 0.3568, 0.1368, 0.8958], ["H", "4a", 0.3217, 0.2113, 0.9424], ["H", "4a", 0.5784, 0.4875, 0.352], ["H", "4a", 0.3695, 0.5032, 0.3825], ["Si", "4a", 0.0637, 0.3302, 0.2071], ["Si", "4a", 0.3267, 0.3649, 0.9982], ["Si", "4a", 0.3644, 0.0803, 0.3315], ["O", "4a", 0.0158, 0.0778, 0.5526], ["O", "4a", 0.1228, 0.3979, 0.8605], ["O", "4a", 0.2016, 0.2974, 0.3637], ["O", "4a", 0.3205, 0.1623, 0.9692], ["O", "4a", 0.2254, 0.1503, 0.3248], ["O", "4a", 0.2449, 0.4371, 0.5824], ["O", "4a", 0.2334, 0.3404, 0.1207], ["O", "4a", 0.2661, 0.0414, 0.1783], ["O", "4a", 0.3581, 0.0288, 0.4598], ["O", "4a", 0.4617, 0.0969, 0.735], ["O", "4a", 0.365, 0.2215, 0.6121], ["O", "4a", 0.4248, 0.4727, 0.3253], ["O", "4a", 0.4096, 0.2976, 0.931]], "relaxed_in": "r²SCAN", "starting_structure": "a calculated one from the Materials Project"}, "values": {"sites": {"Na1": {"Vzz_1e21_V_per_m2": 1.12, "asymmetry": 0.91, "isotope": "23Na", "quadrupole_coupling_size_MHz": 2.83, "highest_NQR_line_MHz": 1.59}, "Na2": {"Vzz_1e21_V_per_m2": 0.99, "asymmetry": 0.78, "isotope": "23Na", "quadrupole_coupling_size_MHz": 2.49, "highest_NQR_line_MHz": 1.36}, "Al1": {"Vzz_1e21_V_per_m2": 0.9, "asymmetry": 0.98, "isotope": "27Al", "quadrupole_coupling_size_MHz": 3.19, "highest_NQR_line_MHz": 0.847}, "Al2": {"Vzz_1e21_V_per_m2": -0.88, "asymmetry": 0.61, "Vzz_axis": "at 27° to its shortest bond (to O)", "isotope": "27Al", "quadrupole_coupling_size_MHz": 3.12, "highest_NQR_line_MHz": 0.88}, "H1": {"Vzz_1e21_V_per_m2": 3.82, "asymmetry": 0.11, "isotope": "2H", "quadrupole_coupling_size_MHz": 0.264, "highest_NQR_line_MHz": 0.205}, "H2": {"Vzz_1e21_V_per_m2": 3.52, "asymmetry": 0.14, "isotope": "2H", "quadrupole_coupling_size_MHz": 0.243, "highest_NQR_line_MHz": 0.191}, "H3": {"Vzz_1e21_V_per_m2": 3.79, "asymmetry": 0.12, "isotope": "2H", "quadrupole_coupling_size_MHz": 0.262, "highest_NQR_line_MHz": 0.204}, "H4": {"Vzz_1e21_V_per_m2": 3.35, "asymmetry": 0.12, "isotope": "2H", "quadrupole_coupling_size_MHz": 0.231, "highest_NQR_line_MHz": 0.18}, "H5": {"Vzz_1e21_V_per_m2": 3.69, "asymmetry": 0.11, "isotope": "2H", "quadrupole_coupling_size_MHz": 0.255, "highest_NQR_line_MHz": 0.198}, "H6": {"Vzz_1e21_V_per_m2": 4.0, "asymmetry": 0.09, "isotope": "2H", "quadrupole_coupling_size_MHz": 0.276, "highest_NQR_line_MHz": 0.213}, "Si1": {"Vzz_1e21_V_per_m2": 1.64, "asymmetry": 0.39}, "Si2": {"Vzz_1e21_V_per_m2": 1.86, "asymmetry": 0.83}, "Si3": {"Vzz_1e21_V_per_m2": 1.55, "asymmetry": 0.76}, "O1": {"Vzz_1e21_V_per_m2": 6.9, "asymmetry": 0.13, "isotope": "17O", "quadrupole_coupling_size_MHz": 4.27, "highest_NQR_line_MHz": 1.28}, "O2": {"Vzz_1e21_V_per_m2": 7.83, "asymmetry": 0.34, "isotope": "17O", "quadrupole_coupling_size_MHz": 4.85, "highest_NQR_line_MHz": 1.42}, "O3": {"Vzz_1e21_V_per_m2": 5.37, "asymmetry": 0.59, "isotope": "17O", "quadrupole_coupling_size_MHz": 3.33, "highest_NQR_line_MHz": 0.942}, "O4": {"Vzz_1e21_V_per_m2": -13.4, "asymmetry": 0.88, "isotope": "17O", "quadrupole_coupling_size_MHz": 8.31, "highest_NQR_line_MHz": 2.24}, "O5": {"Vzz_1e21_V_per_m2": 5.83, "asymmetry": 0.5, "isotope": "17O", "quadrupole_coupling_size_MHz": 3.61, "highest_NQR_line_MHz": 1.04}, "O6": {"Vzz_1e21_V_per_m2": -14.5, "asymmetry": 0.74, "isotope": "17O", "quadrupole_coupling_size_MHz": 8.95, "highest_NQR_line_MHz": 2.47}, "O7": {"Vzz_1e21_V_per_m2": 9.53, "asymmetry": 0.16, "isotope": "17O", "quadrupole_coupling_size_MHz": 5.9, "highest_NQR_line_MHz": 1.76}, "O8": {"Vzz_1e21_V_per_m2": 6.0, "asymmetry": 0.4, "isotope": "17O", "quadrupole_coupling_size_MHz": 3.71, "highest_NQR_line_MHz": 1.08}, "O9": {"Vzz_1e21_V_per_m2": 5.38, "asymmetry": 0.23, "isotope": "17O", "quadrupole_coupling_size_MHz": 3.33, "highest_NQR_line_MHz": 0.989}, "O10": {"Vzz_1e21_V_per_m2": 5.65, "asymmetry": 0.62, "isotope": "17O", "quadrupole_coupling_size_MHz": 3.5, "highest_NQR_line_MHz": 0.985}, "O11": {"Vzz_1e21_V_per_m2": 5.61, "asymmetry": 0.79, "isotope": "17O", "quadrupole_coupling_size_MHz": 3.47, "highest_NQR_line_MHz": 0.95}, "O12": {"Vzz_1e21_V_per_m2": -13.1, "asymmetry": 0.96, "isotope": "17O", "quadrupole_coupling_size_MHz": 8.08, "highest_NQR_line_MHz": 2.15}, "O13": {"Vzz_1e21_V_per_m2": 5.53, "asymmetry": 0.43, "isotope": "17O", "quadrupole_coupling_size_MHz": 3.42, "highest_NQR_line_MHz": 0.994}}}, "ground_state": {"method": "r²SCAN", "program": "dft", "energy_above_hull_meV_per_atom": 28, "magnetic_order": "none"}, "notes_on_the_results": {"notes": ["By Löwdin's projections, Al1's p orbital along the axis of Vzz holds 0.38 electrons, and the two across it 0.40 each on average; Al2's p orbital along the axis of Vzz holds 0.40 electrons, and the two across it 0.39 each on average. These counts move charge from anions to cations, so they compare only between sites with like neighbours, and to about 0.03 electron. In our tests an imbalance of under 0.2 electron followed the gradient poorly.", "Where the asymmetry is near 1, Vzz's sign and axis say little.", "The remaining notes are on the crystal's structure and ground state.", "The crystal's relaxation moved far from the starting structure."]}, "run_times": {"this_property": ["r²SCAN single point with electric field gradients (52 atoms, 80 k-points): 28 s on 16 vCPUs (AMD EPYC).", "r²SCAN single point (52 atoms, 80 k-points): 42 s on 16 vCPUs (AMD EPYC).", "Together these used 19 vCPU-minutes."]}}